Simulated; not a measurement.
{"formula": "Hf3.75Sc1.25Ge4", "space_group": "Pnma", "property": "random alloy", "of": {"alloy": "(Hf1-xScx)5Ge4", "x": 0.25}, "method": {"name": "r²SCAN on a special quasirandom cell of 36 atoms, at 0 K and without the entropy of mixing", "program": "The DFT code, and icet 4.0 for the arrangement", "known_error": "We have no test on such alloys, and in our tests on eight alloys of two metals, the mixing energy missed the measured or fitted one by 17 meV per atom on average, and by 48 in Cu–Au."}, "notes": ["Sc could take 3 kinds of site, and which it prefers wasn't sought."], "caution": "Some of these results are doubtful; see the notes after them.", "structure": {"cell": {"a": 7.045, "b": 13.48, "c": 7.14}, "sites": [[{"Hf": 0.75, "Sc": 0.25}, "4c", 0.1867, 0.25, 0.003], [{"Hf": 0.75, "Sc": 0.25}, "8d", 0.0174, 0.0968, 0.3216], [{"Hf": 0.75, "Sc": 0.25}, "8d", 0.1391, 0.6233, 0.1656], ["Ge", "4c", 0.0587, 0.25, 0.6142], ["Ge", "4c", 0.3245, 0.25, 0.3542], ["Ge", "8d", 0.2035, 0.041, 0.9647]], "relaxed_in": "r²SCAN", "starting_structure": "one between the relaxed Hf5Ge4 and Sc5Ge4, both begun in the structure of Hf5Ge4, which is a calculated one from the Materials Project"}, "values": {"mixing_energy_meV_per_atom": 13.8, "interaction_parameter_eV_per_shared_site": 0.132, "formation_energy_eV_per_atom": -0.79, "net_spin_moment_μB_per_atom": 0.0, "density_g_per_cm3": 9.95, "volume_Å3_per_atom": 18.83, "volume_above_vegards_law_percent": -0.3}, "ground_state": {"method": "r²SCAN", "program": "dft", "energy_above_hull_meV_per_atom": 16}, "notes_on_the_results": {"notes": ["The mixing energy takes the end members on the cell's own k-points, and would be 13.6 meV per atom with them on their usual meshes. In our tests on small cells of metals, the k-points left errors of up to 4 meV per atom in the mixing energy.", "Neither end member was found to have moments, and the cell was started with parallel spins on Hf. Another cell, which was started without spin, gave a mixing energy of 13.8 meV per atom, at x = 0.25. No other start was tried, so a lower state may exist.", "The cell ended with next to no moment.", "The structure is the supercell's average, in Hf5Ge4's symmetry, and the atoms lie up to 0.04 Å from its sites. A learned potential took the relaxation's first steps, and DFT finished it.", "The formation energy is relative to hcp Hf, hcp Sc (ferromagnetic in r²SCAN, unlike the real metal; the moments lower that metal by about 40 meV per Sc atom) and diamond Ge."]}, "run_times": {"this_property": ["The learned potential PET-MAD, first guess at the structure, which DFT may not use, 2 runs (36 atoms): 12 to 13 s each on 4 vCPUs.", "r²SCAN single point, 5 runs (36 atoms): from 55 s (48 k-points, light settings) to 3.6 min (48 k-points, spin-polarised, light settings) on 4 vCPUs, summing to 12 min.", "r²SCAN relaxation (36 atoms, 64 k-points, 6 steps): 3.7 min on 4 vCPUs (Intel Xeon 6975P-C).", "r²SCAN single point with band energies (36 atoms, 64 k-points, bands at 85 k-points): 7.4 min on 4 vCPUs (Intel Xeon Platinum 8488C).", "r²SCAN single point with density of states (36 atoms, 32 k-points, 256-point k-mesh for the density of states): 95 s on 16 vCPUs (AMD EPYC).", "r²SCAN+SOC single point with density of states (36 atoms, 32 k-points, 256-point k-mesh for the density of states): 5.1 min on 16 vCPUs (AMD EPYC).", "r²SCAN single point, 17 runs: from 13 s (36 atoms, 48 k-points, light settings) to 2.1 min (36 atoms, 128 k-points) on 16 vCPUs (AMD EPYC), summing to 14 min.", "r²SCAN relaxation, 5 runs (36 atoms): from 32 s (24 k-points, 6 steps) to 6.5 min (64 k-points, spin-polarised, 5 steps) on 16 vCPUs (AMD EPYC), summing to 16 min.", "r²SCAN single point with band energies (36 atoms, 64 k-points, bands at 94 k-points): 65 s on 16 vCPUs (AMD EPYC).", "The learned potential PET-OMat, relaxations of the shaken end members, with the choice of their supercell (36 atoms): 33 s on 4 vCPUs (AMD EPYC).", "icet and the learned potential PET-OMat, search for a special quasirandom structure, and its relaxation to start DFT from (36 atoms): 47 s on 4 vCPUs (AMD EPYC).", "Together these used 12 vCPU-hours.", "Of these, the runs added for a random alloy's supercell (methods run: a learned potential, r²SCAN) used 10 vCPU-hours.", "A calculation may also rest on runs that weren't added for it.", "Its runs, timed or not, include those on its pure end members."]}}